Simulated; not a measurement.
{"series": "On the (110) face of a rutile difluoride, a metal atom takes 2 Me₂amd in exchange for the surface's halide", "what_changes": "the compound", "about": "These values are gathered from the members' own records, and the series may have further members that aren't given here. A pair of members is compared in the methods that have both. The methods disagree on it if two put it in opposite orders, each by more than any stated margin, and it's otherwise too close to tell if one is within that margin. Signs are counted likewise. A percentage is null where the mean size is within the margin. Agreement between methods doesn't show that they're right.", "quantities": [{"quantity": "the energy to take up the last ligand from its acid, in eV", "methods_and_checks": ["A model of a step in thermal atomic layer etching. Materials and reagents are varied systematically, so this pair needn't be a known or workable etch. Each value is the energy of its equation's right side less the left, so a large positive one is a very unfavourable step. What isn't in square brackets is a gas. Each gas is the one written molecule, though some would condense or form dimers, as those of Al and Ga do strongly. Plane-wave PAW DFT, with no zero-point terms. Learned potentials proposed the structures, r²SCAN+rVV10 converged them, and any other method is a single point on those. RPBE has no dispersion term, so can put a state that dispersion binds, as it does a large adsorbed molecule, far too high. This sort missed our check against the temperatures at which chlorosilanes and TiCl₄ begin to etch fluoride powders, which tests only an order. Over 17 cases, the energy of an atom's whole removal from one flat face in r²SCAN+rVV10 put 28 of 38 like pairs (74%) in the measured order, where the mark was 75% and chance gives 50%. Those cases rest on seven slabs, and no other ligand or sort of surface was tested. With two or more ligands on the atom, one search alone can miss a far lower form. "], "members": [{"member": "MgF₂", "note": "[Mg with 1 Me₂amd] + H(Me₂amd) → [Mg with 2 Me₂amd] + HF. Me₂amd is N,N'-dimethylacetamidinate. By a learned potential, the surface with 2 Me₂amd on its Mg atom and 2 F fewer is metastable by about 1.4 eV. Its own record lists a doubt.", "r²SCAN+rVV10": 1.82, "HSE06-D3(BJ)": 1.81, "rev-vdW-DF2": 1.85, "RPBE": 2.98, "ωB97M-V": 1.72}, {"member": "NiF₂", "note": "[Ni with 1 Me₂amd] + H(Me₂amd) → [Ni with 2 Me₂amd] + HF. With 2 Me₂amd, a form with a ligand on a neighbouring atom may lie lower. Me₂amd is N,N'-dimethylacetamidinate. HSE06-D3(BJ) and rev-vdW-DF2 are less sure here. Its own record lists a doubt.", "r²SCAN+rVV10": 1.11, "HSE06-D3(BJ)": 1.27, "rev-vdW-DF2": 0.93, "RPBE": 2.19, "ωB97M-V": 1.12}, {"member": "ZnF₂", "note": "[Zn with 1 Me₂amd] + H(Me₂amd) → [Zn with 2 Me₂amd] + HF. Me₂amd is N,N'-dimethylacetamidinate. By a learned potential, the surface with 2 Me₂amd on its Zn atom and 2 F fewer is metastable by about 0.8 eV.", "r²SCAN+rVV10": 0.45, "HSE06-D3(BJ)": 0.52, "rev-vdW-DF2": 0.43, "RPBE": 1.65, "ωB97M-V": 0.41}], "agreement": {"margin": 0.03, "all methods but RPBE": {"on_each_member's_sign": {"agree": 3, "disagree": 0}, "on_each_pair's_order": {"agree": 3, "disagree": 0}}, "all methods": {"on_each_member's_sign": {"agree": 3, "disagree": 0}, "on_each_pair's_order": {"agree": 3, "disagree": 0}}, "HSE06-D3(BJ) against r²SCAN+rVV10": {"on_each_member's_sign": {"agree": 3, "disagree": 0}, "on_each_pair's_order": {"agree": 3, "disagree": 0}, "mean_difference": 0.0733, "mean_absolute_difference_as_percent_of_the_mean_size": 7.1, "mean_absolute_difference_in_changes_between_members_as_percent_of_their_mean_size": 12.4}, "rev-vdW-DF2 against r²SCAN+rVV10": {"on_each_member's_sign": {"agree": 3, "disagree": 0}, "on_each_pair's_order": {"agree": 3, "disagree": 0}, "mean_difference": -0.0567, "mean_absolute_difference_as_percent_of_the_mean_size": 6.8, "mean_absolute_difference_in_changes_between_members_as_percent_of_their_mean_size": 15.3}, "ωB97M-V against r²SCAN+rVV10": {"on_each_member's_sign": {"agree": 3, "disagree": 0}, "on_each_pair's_order": {"agree": 3, "disagree": 0}, "mean_difference": -0.0433, "mean_absolute_difference_as_percent_of_the_mean_size": 4.4, "mean_absolute_difference_in_changes_between_members_as_percent_of_their_mean_size": 8.0}, "RPBE against r²SCAN+rVV10": {"on_each_member's_sign": {"agree": 3, "disagree": 0}, "on_each_pair's_order": {"agree": 3, "disagree": 0}, "mean_difference": 1.15, "mean_absolute_difference_as_percent_of_the_mean_size": 101.8, "mean_absolute_difference_in_changes_between_members_as_percent_of_their_mean_size": 8.8}}}, {"quantity": "the energy for the atom to leave with its ligands, in eV", "methods_and_checks": ["A model of a step in thermal atomic layer etching. Materials and reagents are varied systematically, so this pair needn't be a known or workable etch. Each value is the energy of its equation's right side less the left, so a large positive one is a very unfavourable step. What isn't in square brackets is a gas. Each gas is the one written molecule, though some would condense or form dimers, as those of Al and Ga do strongly. Plane-wave PAW DFT, with no zero-point terms. Learned potentials proposed the structures, r²SCAN+rVV10 converged them, and any other method is a single point on those. RPBE has no dispersion term, so can put a state that dispersion binds, as it does a large adsorbed molecule, far too high. This sort missed our check against the temperatures at which chlorosilanes and TiCl₄ begin to etch fluoride powders, which tests only an order. Over 17 cases, the energy of an atom's whole removal from one flat face in r²SCAN+rVV10 put 28 of 38 like pairs (74%) in the measured order, where the mark was 75% and chance gives 50%. Those cases rest on seven slabs, and no other ligand or sort of surface was tested. With two or more ligands on the atom, one search alone can miss a far lower form. "], "members": [{"member": "MgF₂", "note": "[Mg with 2 Me₂amd] → [vacancy] + Mg(Me₂amd)₂. By a learned potential, the surface with 2 Me₂amd on its Mg atom and 2 F fewer is metastable by about 1.4 eV. In r²SCAN+rVV10 the vacancy can heal by 1.0 eV. Its own record lists a doubt.", "r²SCAN+rVV10": 4.14, "HSE06-D3(BJ)": 3.92, "rev-vdW-DF2": 3.38, "RPBE": 0.54, "ωB97M-V": 4.12}, {"member": "NiF₂", "note": "[Ni with 2 Me₂amd] → [vacancy] + Ni(Me₂amd)₂. With 2 Me₂amd, a form with a ligand on a neighbouring atom may lie lower. The Ni ion's spin changes, on which methods differ much. In r²SCAN+rVV10 the vacancy can heal by 0.9 eV. HSE06-D3(BJ) and rev-vdW-DF2 are less sure here. Its own record lists a doubt.", "r²SCAN+rVV10": 4.49, "HSE06-D3(BJ)": 3.89, "rev-vdW-DF2": 2.91, "RPBE": -0.23, "ωB97M-V": 4.63}, {"member": "ZnF₂", "note": "[Zn with 2 Me₂amd] → [vacancy] + Zn(Me₂amd)₂. By a learned potential, the surface with 2 Me₂amd on its Zn atom and 2 F fewer is metastable by about 0.8 eV. In r²SCAN+rVV10 the vacancy can heal by 0.7 eV.", "r²SCAN+rVV10": 4.08, "HSE06-D3(BJ)": 3.44, "rev-vdW-DF2": 3.23, "RPBE": -0.03, "ωB97M-V": 3.98}], "agreement": {"margin": 0.03, "all methods but RPBE": {"on_each_member's_sign": {"agree": 3, "disagree": 0}, "on_each_pair's_order": {"agree": 1, "disagree": 2}}, "all methods": {"on_each_member's_sign": {"agree": 1, "disagree": 1, "too_close_to_tell": 1}, "on_each_pair's_order": {"agree": 1, "disagree": 2}}, "HSE06-D3(BJ) against r²SCAN+rVV10": {"on_each_member's_sign": {"agree": 3, "disagree": 0}, "on_each_pair's_order": {"agree": 2, "disagree": 0, "too_close_to_tell": 1}, "mean_difference": -0.487, "mean_absolute_difference_as_percent_of_the_mean_size": 11.5, "mean_absolute_difference_in_changes_between_members_as_percent_of_their_mean_size": 102.4}, "rev-vdW-DF2 against r²SCAN+rVV10": {"on_each_member's_sign": {"agree": 3, "disagree": 0}, "on_each_pair's_order": {"agree": 1, "disagree": 2}, "mean_difference": -1.06, "mean_absolute_difference_as_percent_of_the_mean_size": 25.1, "mean_absolute_difference_in_changes_between_members_as_percent_of_their_mean_size": 200.0}, "ωB97M-V against r²SCAN+rVV10": {"on_each_member's_sign": {"agree": 3, "disagree": 0}, "on_each_pair's_order": {"agree": 3, "disagree": 0}, "mean_difference": 0.00667, "mean_absolute_difference_as_percent_of_the_mean_size": 2.0, "mean_absolute_difference_in_changes_between_members_as_percent_of_their_mean_size": 58.5}, "RPBE against r²SCAN+rVV10": {"on_each_member's_sign": {"agree": 1, "disagree": 1, "too_close_to_tell": 1}, "on_each_pair's_order": {"agree": 1, "disagree": 2}, "mean_difference": -4.14, "mean_absolute_difference_as_percent_of_the_mean_size": 97.8, "mean_absolute_difference_in_changes_between_members_as_percent_of_their_mean_size": 273.2}}}, {"quantity": "the energy of the whole removal from this site, in eV", "methods_and_checks": ["A model of a step in thermal atomic layer etching. Materials and reagents are varied systematically, so this pair needn't be a known or workable etch. Each value is the energy of its equation's right side less the left, so a large positive one is a very unfavourable step. What isn't in square brackets is a gas. Each gas is the one written molecule, though some would condense or form dimers, as those of Al and Ga do strongly. Plane-wave PAW DFT, with no zero-point terms. Learned potentials proposed the structures, r²SCAN+rVV10 converged them, and any other method is a single point on those. RPBE has no dispersion term, so can put a state that dispersion binds, as it does a large adsorbed molecule, far too high. This sort missed our check against the temperatures at which chlorosilanes and TiCl₄ begin to etch fluoride powders, which tests only an order. Over 17 cases, the energy of an atom's whole removal from one flat face in r²SCAN+rVV10 put 28 of 38 like pairs (74%) in the measured order, where the mark was 75% and chance gives 50%. Those cases rest on seven slabs, and no other ligand or sort of surface was tested. With two or more ligands on the atom, one search alone can miss a far lower form. "], "members": [{"member": "MgF₂", "note": "[surface] + 2 H(Me₂amd) → [vacancy] + Mg(Me₂amd)₂ + 2 HF. In r²SCAN+rVV10 the vacancy can heal by 1.0 eV. Its own record lists a doubt.", "r²SCAN+rVV10": 6.37, "HSE06-D3(BJ)": 6.03, "rev-vdW-DF2": 5.71, "RPBE": 4.81, "ωB97M-V": 6.18}, {"member": "NiF₂", "note": "[surface] + 2 H(Me₂amd) → [vacancy] + Ni(Me₂amd)₂ + 2 HF. The Ni ion's spin changes, on which methods differ much. In r²SCAN+rVV10 the vacancy can heal by 0.9 eV. HSE06-D3(BJ) and rev-vdW-DF2 are less sure here. Its own record lists a doubt.", "r²SCAN+rVV10": 4.68, "HSE06-D3(BJ)": 4.42, "rev-vdW-DF2": 2.77, "RPBE": 2.05, "ωB97M-V": 4.92}, {"member": "ZnF₂", "note": "[surface] + 2 H(Me₂amd) → [vacancy] + Zn(Me₂amd)₂ + 2 HF. In r²SCAN+rVV10 the vacancy can heal by 0.7 eV.", "r²SCAN+rVV10": 3.95, "HSE06-D3(BJ)": 3.45, "rev-vdW-DF2": 3.15, "RPBE": 2.16, "ωB97M-V": 3.82}], "agreement": {"margin": 0.03, "all methods but RPBE": {"on_each_member's_sign": {"agree": 3, "disagree": 0}, "on_each_pair's_order": {"agree": 2, "disagree": 1}}, "all methods": {"on_each_member's_sign": {"agree": 3, "disagree": 0}, "on_each_pair's_order": {"agree": 2, "disagree": 1}}, "HSE06-D3(BJ) against r²SCAN+rVV10": {"on_each_member's_sign": {"agree": 3, "disagree": 0}, "on_each_pair's_order": {"agree": 3, "disagree": 0}, "mean_difference": -0.367, "mean_absolute_difference_as_percent_of_the_mean_size": 7.3, "mean_absolute_difference_in_changes_between_members_as_percent_of_their_mean_size": 9.9}, "rev-vdW-DF2 against r²SCAN+rVV10": {"on_each_member's_sign": {"agree": 3, "disagree": 0}, "on_each_pair's_order": {"agree": 2, "disagree": 1}, "mean_difference": -1.12, "mean_absolute_difference_as_percent_of_the_mean_size": 22.5, "mean_absolute_difference_in_changes_between_members_as_percent_of_their_mean_size": 51.7}, "ωB97M-V against r²SCAN+rVV10": {"on_each_member's_sign": {"agree": 3, "disagree": 0}, "on_each_pair's_order": {"agree": 3, "disagree": 0}, "mean_difference": -0.0267, "mean_absolute_difference_as_percent_of_the_mean_size": 3.7, "mean_absolute_difference_in_changes_between_members_as_percent_of_their_mean_size": 17.8}, "RPBE against r²SCAN+rVV10": {"on_each_member's_sign": {"agree": 3, "disagree": 0}, "on_each_pair's_order": {"agree": 2, "disagree": 1}, "mean_difference": -1.99, "mean_absolute_difference_as_percent_of_the_mean_size": 39.9, "mean_absolute_difference_in_changes_between_members_as_percent_of_their_mean_size": 44.2}}}, {"quantity": "the energy of the whole removal from the bulk crystal, in eV", "methods_and_checks": ["A model of a step in thermal atomic layer etching. Materials and reagents are varied systematically, so this pair needn't be a known or workable etch. Each value is the energy of its equation's right side less the left, so a large positive one is a very unfavourable step. What isn't in square brackets is a gas. Each gas is the one written molecule, though some would condense or form dimers, as those of Al and Ga do strongly. Plane-wave PAW DFT, with no zero-point terms. Learned potentials proposed the structures, r²SCAN+rVV10 converged them, and any other method is a single point on those. RPBE has no dispersion term, so can put a state that dispersion binds, as it does a large adsorbed molecule, far too high. This sort missed our check against the temperatures at which chlorosilanes and TiCl₄ begin to etch fluoride powders, which tests only an order. Over 17 cases, the energy of an atom's whole removal from one flat face in r²SCAN+rVV10 put 28 of 38 like pairs (74%) in the measured order, where the mark was 75% and chance gives 50%. Those cases rest on seven slabs, and no other ligand or sort of surface was tested. With two or more ligands on the atom, one search alone can miss a far lower form. "], "members": [{"member": "MgF₂", "note": "[Mg's share of the crystal] + 2 H(Me₂amd) → Mg(Me₂amd)₂ + 2 HF. Its own record lists a doubt.", "r²SCAN+rVV10": 4.53, "HSE06-D3(BJ)": 4.31, "rev-vdW-DF2": 4.1, "RPBE": 3.48, "ωB97M-V": 4.41}, {"member": "NiF₂", "note": "[Ni's share of the crystal] + 2 H(Me₂amd) → Ni(Me₂amd)₂ + 2 HF. The Ni ion's spin changes, on which methods differ much. Its own record lists a doubt.", "r²SCAN+rVV10": 2.71, "HSE06-D3(BJ)": 2.61, "rev-vdW-DF2": 1.25, "RPBE": 0.96, "ωB97M-V": 2.93}, {"member": "ZnF₂", "note": "[Zn's share of the crystal] + 2 H(Me₂amd) → Zn(Me₂amd)₂ + 2 HF.", "r²SCAN+rVV10": 2.78, "HSE06-D3(BJ)": 2.44, "rev-vdW-DF2": 2.22, "RPBE": 1.6, "ωB97M-V": 2.7}], "agreement": {"margin": 0.03, "all methods but RPBE": {"on_each_member's_sign": {"agree": 3, "disagree": 0}, "on_each_pair's_order": {"agree": 2, "disagree": 1}}, "all methods": {"on_each_member's_sign": {"agree": 3, "disagree": 0}, "on_each_pair's_order": {"agree": 2, "disagree": 1}}, "HSE06-D3(BJ) against r²SCAN+rVV10": {"on_each_member's_sign": {"agree": 3, "disagree": 0}, "on_each_pair's_order": {"agree": 2, "disagree": 1}, "mean_difference": -0.22, "mean_absolute_difference_as_percent_of_the_mean_size": 6.6, "mean_absolute_difference_in_changes_between_members_as_percent_of_their_mean_size": 13.2}, "rev-vdW-DF2 against r²SCAN+rVV10": {"on_each_member's_sign": {"agree": 3, "disagree": 0}, "on_each_pair's_order": {"agree": 3, "disagree": 0}, "mean_difference": -0.817, "mean_absolute_difference_as_percent_of_the_mean_size": 24.5, "mean_absolute_difference_in_changes_between_members_as_percent_of_their_mean_size": 56.6}, "ωB97M-V against r²SCAN+rVV10": {"on_each_member's_sign": {"agree": 3, "disagree": 0}, "on_each_pair's_order": {"agree": 2, "disagree": 1}, "mean_difference": 0.00667, "mean_absolute_difference_as_percent_of_the_mean_size": 4.2, "mean_absolute_difference_in_changes_between_members_as_percent_of_their_mean_size": 18.7}, "RPBE against r²SCAN+rVV10": {"on_each_member's_sign": {"agree": 3, "disagree": 0}, "on_each_pair's_order": {"agree": 3, "disagree": 0}, "mean_difference": -1.33, "mean_absolute_difference_as_percent_of_the_mean_size": 39.7, "mean_absolute_difference_in_changes_between_members_as_percent_of_their_mean_size": 38.5}}}]}